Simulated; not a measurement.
{"formula": "GaOF", "space_group": "P2_1/c", "property": "effective masses", "method": {"name": "r²SCAN without spin–orbit coupling or phonons, as the bare bands' conductivity masses, averaged over each edge's carriers at 300 K", "program": "The DFT code and BoltzTraP2 26.3.1", "known_error": "We have no test on bands as narrow as its holes', whose masses depend strongly on the functional, and whose real carriers often hop as small polarons, while in our tests the electrons' masses of 12 semiconductors were 8% off HSE06's."}, "notes": ["A carrier's mass is the harmonic mean over directions.", "The distance to the next band is the least at one k-point, among the states within 0.1 eV of the edge.", "Coordinates of k are in the reciprocal axes of the conventional cell.", "The remaining notes are on the crystal's structure and ground state.", "The gap in r²SCAN is typically 20 to 30% too narrow, by our tests."], "caution": "Some of these results are doubtful; see the notes after them.", "values": {"electron_mass_mₑ": 0.36, "electron_masses_by_direction_mₑ": {"at 2° from [101]": 0.34, "across that direction": 0.37}, "electron_density_of_states_mass_mₑ": 0.35, "effective_density_of_conduction_states_at_300_K_per_cm3": 5.3e+18, "conduction_bottom_at": "Γ", "distance_to_the_next_conduction_band_eV": 3.66, "hole_mass_mₑ": 6.1, "hole_masses_by_direction_mₑ": {"at 2° from c": 3.4, "along b": 6.3, "at 2° from the normal to the bc plane": 28}, "hole_density_of_states_mass_mₑ": 11, "effective_density_of_valence_states_at_300_K_per_cm3": 8.9e+20, "valence_top_at": "near k = (0.47, 0.1, 0)", "distance_to_the_next_valence_band_eV": 0.0}, "structure": {"cell": {"a": 4.939, "b": 4.736, "c": 6.159, "beta": 101.65}, "sites": [["Ga", "4e", 0.2074, 0.0952, 0.1847], ["O", "4e", 0.0862, 0.182, 0.8866], ["F", "4e", 0.4516, 0.8151, 0.3196]], "relaxed_in": "r²SCAN", "starting_structure": "a calculated one from the Open Quantum Materials Database"}, "ground_state": {"method": "r²SCAN", "program": "dft", "energy_above_hull_meV_per_atom": 40, "magnetic_order": "none"}, "notes_on_the_results": {"notes": ["HSE06 puts the valence top at zone-boundary point k = (0.5, 0, 0), so the holes' masses may differ from these.", "The remaining notes are on the crystal's structure and ground state.", "The crystal's relaxation moved far from the starting structure.", "Another structure of this formula, one from OQMD in space group P4_12_12, lies 26 meV per atom below the crystal."]}, "run_times": {"this_property": ["r²SCAN single point with band energies, 2 runs (12 atoms, 60 k-points): 6 s (bands at 1 k-point) and 15 s (bands at 109 k-points) on 4 vCPUs (Intel Xeon).", "r²SCAN single point with band energies, 4 runs (12 atoms, 60 k-points): from 6 s to 11 s (both of those: bands at 320 k-points) on 16 vCPUs, summing to 33 s.", "BoltzTraP2, band interpolation and Boltzmann transport (12 atoms, 5 bands, 623 irreducible k-points): 7 s on 4 vCPUs (AMD EPYC).", "Together these used 11 vCPU-minutes."]}}